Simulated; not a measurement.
{"step": "H2* → 2 H*", "covered_by": "Cl*, 7 in the cell, or 6.9 a nm²", "face": "Ru(0001)", "about": "Part of a network of reactions for the thermal atomic layer deposition of Ru on itself. The slab was cut from the crystal at rev-vdW-DF2's lattice (a = 2.711, c = 4.276 Å), and is 6.4 Å thick, with its lowest 50% of atoms held. In rev-vdW-DF2's tests of this slab with Cl, CO and an adatom, a finer k-mesh than the energies' moved an energy of adsorption by up to 0.01 eV (0.5%), a wider cell (where the site was the same) by 0.01 eV (0.6%), and more held layers by 0.07 eV (3.3%), where the percentages are of those energies' mean size.", "method": "Plane-wave PAW DFT in our DFT code. rev-vdW-DF2 made the structures and vibrations, from starts that learned potentials proposed, and r²SCAN+rVV10, optB88-vdW and RPBE are single points on those structures. optB88-vdW is close kin to rev-vdW-DF2, so their agreement shows little. RPBE has no dispersion, so it binds large fragments too weakly, to the slab and to each other. A star marks what is adsorbed. Energies are electronic, with no zero-point energy unless they say so. PET-MAD ran with D3 dispersion. The slab is Ru64, with its lowest 32 atoms held, in a cell of 1.02 nm² by 22.5 Å, with a dipole correction. Its k-mesh is 2×2 shifted for structures and 3×3 shifted for energies, which are extrapolated from a Gaussian smearing of 0.2 eV. Each energy had a search for lower electronic states. rev-vdW-DF2's also tested for a magnet, and the other methods have spin only where it found one. In a bond or a structure the slab's atoms are marked (s) and the layer's (l), and z is from the slab's highest atom under the layer alone. Atoms count as bonded within 1.22 times the sum of their covalent radii plus 0.1 Å, and hollows of different stacking aren't told apart. Wavenumbers are with the slab held still, so by the reduced mass the stretch of a bond to one of its atoms is too low, by up to about half where that atom is much the lighter. The layer is held still too, so the stretch of a heavy atom's bond to one of its light atoms can be several times too low. The layer's copies are spectators, and whatever the equation names is added to them. Every structure has that same count, which stay whole on the slab but are arranged anew, and its energy is taken against the layer alone, as its own search arranged it, which needn't be the lowest way. What is added can squeeze the spectators into the rest of a small cell, which can cost more than on a wide face at this coverage. Only a metal atom that is added, bare or in a complex, may bond to spectators, and not if one of its ligands is their like. Any other bond to one counts as another species, and so as another step. Whether such a layer would form, or last at a process's temperature, isn't tested here. Each reactant and product is at its lowest found, in a cell of its own with the whole layer. But H2* was sought by landing the free molecule, so a lower form may lie behind a barrier. A path may pass through such a form, and the values still count from the given one.", "the_layer_alone_in_rev-vdW-DF2": {"copies_by_their_bonds": {"Cl to 2 Ru": 6, "Cl to 3 Ru": 1}}, "search": "The learned potential PET-MAD began 18 scans and 40 guesses with the bonds half made, tried tops in 64 further arrangements of the spectators, and refined the lowest. DFT tried 3 of its lowest paths, and a lower one may exist. Moves between sites, of the spectators too, are taken to be faster than the step.", "known_errors": ["Against 15 barriers of small molecules on Ru, Rh, Ir and NiAl, derived from measurements (three are those of functionals that match molecular beams, one of them RPBE), the mean absolute error was 0.41 eV (46% of the mean size) in rev-vdW-DF2, 0.50 (55%) in r²SCAN+rVV10, 0.35 (39%) in optB88-vdW and 0.16 (18%) in RPBE. On average rev-vdW-DF2 put the 7 from the gas 0.56 eV (77%) too low, the 5 splittings on the surface 0.29 eV (31%) too low and the 3 recombinations 0.28 eV (22%) too high. In rev-vdW-DF2, 29 differences between them of over 0.2 eV (0.87 on average) were 58% off, and 86% had the right sign. So rev-vdW-DF2 missed our pass mark (0.2 eV and 25%, with differences under 50% off and 85% right in sign). RPBE met it. Trends between faces are barely tested. No measured case had a halogen, a precursor or a large ligand, or was on Mo or a silicide.", "That check is of clean faces. Among spectators only two values were checked, water's binding among O on Ru and CO's barrier to burning among O on Rh (with 0.44 of a layer, against the measured 0.5), and the mean absolute error was 0.18 eV (20% of the mean size) in rev-vdW-DF2, 0.33 (37%) in r²SCAN+rVV10, 0.18 (21%) in optB88-vdW and 0.27 (30%) in RPBE. These are too few for a pass.", "A lower arrangement may exist. A fragment that is no step's reactant has seldom had such a start.", "Of 161 random states and tops on covered faces, a search twice as long from another seed found one lower by over 0.1 eV for 29 (18%), by 1.12 eV at most, and only a higher one for 25. It found one for 1 of the 2 that had none.", "In 14 random cases with no spin in the narrower cells, VASP's r²SCAN+rVV10 gave the saddles' heights over their two ends within 0.008 eV of this program's on average (1.0% of their mean size), and 0.04 eV at worst."], "outcome": "The top is a saddle that was converged on DFT's forces, with a negative curvature along its mode. DFT relaxations from its two sides gave the structures before and after it. Those could stop at 0.05 eV/Å, so either may be a shelf and no true minimum.", "top_above_the_reactants_eV": {"covered": {"rev-vdW-DF2": 0.1, "r²SCAN+rVV10": -0.07, "optB88-vdW": 0.25, "RPBE": 0.43, "range": "0.50 eV, 235% of their mean size (0.32 eV without RPBE)"}, "clean": {"rev-vdW-DF2": 0.04, "r²SCAN+rVV10": 0.02, "optB88-vdW": 0.05, "RPBE": 0.04}}, "top_above_the_free_molecule_eV": {"covered": {"rev-vdW-DF2": 0.04, "r²SCAN+rVV10": -0.11, "optB88-vdW": 0.18, "RPBE": 0.45, "range": "0.56 eV, 287% of their mean size (0.29 eV without RPBE)", "signs": "differ"}, "clean": {"rev-vdW-DF2": -0.49, "r²SCAN+rVV10": -0.67, "optB88-vdW": -0.39, "RPBE": -0.25}}, "top_above_the_products_eV": {"covered": {"rev-vdW-DF2": 0.63, "r²SCAN+rVV10": 0.68, "optB88-vdW": 0.63, "RPBE": 0.65, "range": "0.05 eV, 8% of their mean size (0.05 eV without RPBE)"}, "clean": {"rev-vdW-DF2": 0.75, "r²SCAN+rVV10": 0.79, "optB88-vdW": 0.72, "RPBE": 0.7}}, "reaction_energy_eV": {"covered": {"rev-vdW-DF2": -0.53, "r²SCAN+rVV10": -0.74, "optB88-vdW": -0.38, "RPBE": -0.22, "range": "0.52 eV, 111% of their mean size (0.36 eV without RPBE)", "signs": "agree"}, "clean": {"rev-vdW-DF2": -0.71, "r²SCAN+rVV10": -0.77, "optB88-vdW": -0.67, "RPBE": -0.66}}, "rise_of_the_top_from_the_clean_face_eV": {"rev-vdW-DF2": 0.53, "r²SCAN+rVV10": 0.56, "optB88-vdW": 0.57, "RPBE": 0.69, "range": "0.16 eV, 27% of their mean size (0.04 eV without RPBE)", "signs": "agree"}, "rates": {"about": "By transition-state theory, at kT/h over the highest in free energy of the top and the two sides, with no tunnelling, diffusion or count of equivalent paths. Where two fragments meet, a constant is per site, and is to be multiplied by both coverages. The adsorbate's atoms vibrate harmonically on a rigid slab, with imaginary modes and those under 50 cm⁻¹ raised to that, which understates the entropy of what is loosely bound. They leave out the layer's own vibrations and the entropy of its arrangements.", "°C": [200, 300, 400], "forward": {"rev-vdW-DF2_zero_point_change_to_the_top_eV": 0.0, "rev-vdW-DF2_prefactor_over_the_top_at_300_°C_per_s": "1.9e+10", "log10_rate_constant_per_s": {"rev-vdW-DF2": [9.4, 9.5, 9.5], "r²SCAN+rVV10": [11.2, 10.9, 10.7], "optB88-vdW": [7.8, 8.2, 8.4], "RPBE": [5.9, 6.6, 7.0], "range": [5.3, 4.3, 3.7], "range_without_RPBE": [3.4, 2.7, 2.3]}}, "backward": {"rev-vdW-DF2_zero_point_change_to_the_top_eV": -0.08, "rev-vdW-DF2_prefactor_over_the_top_at_300_°C_per_s": "3.6e+13", "log10_rate_constant_per_s": {"rev-vdW-DF2": [7.5, 8.7, 9.5], "r²SCAN+rVV10": [7.0, 8.3, 9.2], "optB88-vdW": [7.5, 8.7, 9.5], "RPBE": [7.3, 8.5, 9.3], "range": [0.5, 0.4, 0.3], "range_without_RPBE": [0.5, 0.4, 0.3]}}, "from_the_gas": {"about": "Of an ideal gas that is trapped at every collision, and then either leaves or takes this step, on 15 sites a nm². It assumes a free way to where the path begins, which may be a ready hole in the layer, so the real chance may be orders of magnitude lower.", "collisions_per_site_and_s_at_10_Pa": [57000.0, 52000.0, 48000.0], "log10_chance_per_collision_if_the_way_in_is_free": {"rev-vdW-DF2": [-1.9, -1.8, -1.7], "r²SCAN+rVV10": [-0.4, -0.6, -0.6], "optB88-vdW": [-3.3, -3.0, -2.7], "RPBE": [-6.2, -5.3, -4.7], "range": [5.8, 4.7, 4.1], "range_without_RPBE": [2.9, 2.4, 2.1]}}}, "in_rev-vdW-DF2": {"apart": {"H2*": "it lies clear of the slab", "H*": "H to 3 Ru"}, "along_the_path": {"before": {"eV_against_the_top_on_the_structures_mesh": -0.09, "parting_H1–H2_Å": 0.87, "bonded": "H to 1 Ru (×2)"}, "top": {"eV_against_the_top_on_the_structures_mesh": 0.0, "parting_H1–H2_Å": 1.18, "bonded": "H to 1 Ru (×2)"}, "after": {"eV_against_the_top_on_the_structures_mesh": -0.16, "parting_H1–H2_Å": 1.98, "bonded": "H to 3 Ru; H to 1 Ru"}}, "at_the_top": {"bonds_to_the_slab_Å": {"H1–Ru(s)": [1.7], "H2–Ru(s)": [1.66]}, "bader_charge_e": -0.12, "bader_charges_e": {"H1": -0.05, "H2": -0.07}, "work_function_eV": {"the_layer_alone": 5.51, "with_it": 5.38}, "wavenumbers_cm-1": "770i 221 414 479 1705 1866", "to_the_nearest_spectators_Å": ["H2–Cl(l) 3.00", "H2–Cl(l) 3.01", "H1–Cl(l) 3.31"], "structure_Å": "H1 0.00 0.00 1.30; H2 -0.10 1.11 1.67; Ru(s) -0.09 1.09 0.01; Cl(l) -2.80 2.37 1.99; Cl(l) 2.62 2.37 2.00; Cl(l) 2.32 -2.25 2.00"}}, "notes": ["H2* is bound differently on the clean face (H to 1 Ru (×2)), so the two faces' values are of unlike states.", "Where a top lies below the reactants or the products, the barrier is only the rise to the higher of those."], "doubts": ["The barrier to getting through the layer from the gas has no estimate here, and may be what limits this step.", "Some of these results are doubtful; see the notes after them."], "notes_on_the_results": {"doubts": ["On PET-MAD 9 of 40 starts of H2* on the clean face broke up, so it may split as it lands. Its state is only the lowest that stayed whole."]}, "run_times": ["a search for a fragment's layers with the learned potential PET-MAD (77 atoms): 969 s on 16 vCPUs (AMD EPYC).", "anneals by molecular dynamics, and relaxations with a learned potential, and not DFT (71 atoms): 131 s on one shared H100.", "relaxations with a learned potential, and not DFT (71 atoms): 1 s on one shared H100.", "rev-vdW-DF2 relaxation of a slab in our DFT code, 4 runs (71 atoms): 69 to 85 s each on 16 vCPUs (AMD EPYC).", "rev-vdW-DF2 single point on a slab in our DFT code, with a search for lower electronic states, 3 runs (71 to 73 atoms): 17 to 414 s each on 16 vCPUs (AMD EPYC, Intel Xeon).", "a search for a fragment's poses with the learned potential PET-MAD (66 atoms): 158 s on 16 vCPUs (AMD EPYC).", "a search for a step's saddles with the learned potential PET-MAD, 2 runs (66 to 73 atoms): 365 to 370 s each on 16 vCPUs (AMD EPYC).", "a search for a fragment's poses among spectators with the learned potential PET-MAD (73 atoms): 326 s on 16 vCPUs (AMD EPYC).", "rev-vdW-DF2 search for a saddle and its ends in our DFT code, with the learned potential PET-MAD choosing the steps (73 atoms): 1,674 s on 16 vCPUs (Intel Xeon).", "r²SCAN+rVV10 single point on a slab in our DFT code, with a search for lower electronic states, 2 runs (71 to 73 atoms): 113 to 153 s each on 16 vCPUs (AMD EPYC).", "optB88-vdW single point on a slab in our DFT code, with a search for lower electronic states, 2 runs (71 to 73 atoms): 39 to 67 s each on 16 vCPUs (AMD EPYC).", "RPBE single point on a slab in our DFT code, with a search for lower electronic states, 2 runs (71 to 73 atoms): 28 to 36 s each on 16 vCPUs (AMD EPYC).", "rev-vdW-DF2 force constants of an adsorbate by finite differences in our DFT code (73 atoms): 189 s on 16 vCPUs (AMD EPYC)."]}